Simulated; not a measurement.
{"material": "amorphous Ho₀.₈Ta₀.₂O₁.₇ on GaN", "family": "amorphous insulators on GaN and silicon carbide", "design": {"channel": "GaN", "host": "Ho", "guest": "Ta", "share": 0.2, "nitrogen": 0}, "what": "one cell of amorphous Ho₀.₈Ta₀.₂O₁.₇", "formula": "Ho29Ta7O61", "method": "Quenched from the melt with the learned potential PET-MAD, which also gave the vibrations, and relaxed with its cell in r²SCAN (our DFT code). The gap with vibrations is from one snapshot, so its difference from the gap at rest is noisy. A gap is at Γ. It passes over one filled level for every 20 anions, and up to as many empty ones that are spread over fewer than ten atoms. The optical permittivity is from r²SCAN in VASP.", "check_against_measurements": {"summary": "Barriers for holes were compared with 18 photoemission values from three groups, mostly of simple oxides on GaN. A change of insulator within one group's values was 0.63 eV off, against 1.03 eV for predicting no change, but among the metal oxides alone it was hardly better than predicting no change. Barriers for electrons failed the same check (1.6 eV off, no better than no change), and oxynitrides, the interface's own dipole and the other properties are unchecked.", "properties": {"barrier for holes": {"bar": "missed, with an error in a change of 0.63 eV, where 0.5 was allowed and predicting no change gives 1.03", "least_change_taken_as_resolved": "0.65 eV"}}, "failed": {"barrier for electrons": "an error in a change of 1.63 eV, against a bar of 0.50 and 1.60 for predicting no change"}}, "caveats": ["The learned potential treated Ho as Y. DFT has Ho with its 4f shell in the core, so the edges leave out any 4f levels.", "The hybrid's gaps of these glasses can miss those of real films by about 2 eV either way. Silica's is 9.9 eV against a measured 8.9 (Afanas'ev and Stesmans, 2000), and MgO's barriers on GaN are 2.3 eV for holes and 0.1 for electrons, against a measured 1.2 and 2.8 (Supardan and colleagues, 2019)."], "caution": "Some of these results are doubtful; see the notes after them.", "quench_ps": 13.8, "partly_crystallised": false, "density_g_cm3": 8.527, "optical_permittivity_zz": 3.939, "gap_ev": {"r2scan": 4.227, "hse06": 5.256, "dielectric_dependent_pbe0": 6.037, "dielectric_dependent_pbe0_with_vibrations": 5.597}, "cations": {"Ho": {"anions_around": 6.621, "median_bond_angstrom": 2.28}, "Ta": {"anions_around": 5.857, "median_bond_angstrom": 1.987}}, "largest_force_left_ev_angstrom": 0.047, "structure_from_learned_potential": {"lattice_angstrom": [[11.185, 0.0, 0.0], [0.0, 11.185, 0.0], [0.0, 0.0, 11.185]], "sites_fractional": [["O", 0.4405, 0.7415, 0.1793], ["Ho", 0.8274, 0.4677, 0.0731], ["O", 0.9812, 0.5699, 0.98], ["O", 0.1009, 0.3385, 0.04], ["Ho", 0.8518, 0.2498, 0.3199], ["O", 0.9211, 0.8916, 0.719], ["O", 0.6759, 0.8283, 0.0677], ["Ta", 0.1444, 0.9559, 0.0244], ["O", 0.4429, 0.7184, 0.9436], ["O", 0.1377, 0.0336, 0.5949], ["O", 0.4371, 0.6208, 0.7321], ["O", 0.5623, 0.528, 0.4313], ["O", 0.5809, 0.265, 0.2016], ["O", 0.8493, 0.6848, 0.1894], ["Ho", 0.9576, 0.4548, 0.6478], ["Ho", 0.2122, 0.095, 0.7575], ["O", 0.7185, 0.4885, 0.2566], ["O", 0.6899, 0.2976, 0.4236], ["Ho", 0.9591, 0.1985, 0.0114], ["Ta", 0.6734, 0.1499, 0.1079], ["O", 0.6089, 0.1899, 0.9532], ["O", 0.717, 0.0844, 0.7488], ["Ho", 0.8153, 0.9003, 0.1693], ["Ho", 0.0384, 0.6935, 0.127], ["Ho", 0.6332, 0.6651, 0.1796], ["O", 0.7572, 0.9359, 0.5284], ["O", 0.0925, 0.4245, 0.7914], ["O", 0.3609, 0.966, 0.7162], ["O", 0.9736, 0.8571, 0.02], ["O", 0.9531, 0.4241, 0.2683], ["O", 0.2921, 0.2095, 0.2135], ["O", 0.2418, 0.7385, 0.6139], ["Ho", 0.6479, 0.4235, 0.5786], ["Ho", 0.4202, 0.6298, 0.54], ["O", 0.1133, 0.1156, 0.9237], ["Ta", 0.6091, 0.8659, 0.4597], ["Ho", 0.3015, 0.9414, 0.5277], ["O", 0.8015, 0.55, 0.5595], ["O", 0.8087, 0.2719, 0.1296], ["Ho", 0.2868, 0.786, 0.2935], ["Ta", 0.1066, 0.6867, 0.5054], ["O", 0.805, 0.0547, 0.0167], ["O", 0.3026, 0.9788, 0.3167], ["O", 0.0166, 0.6533, 0.6678], ["O", 0.7604, 0.0772, 0.2486], ["Ho", 0.5108, 0.0817, 0.7916], ["Ta", 0.1294, 0.4804, 0.9398], ["O", 0.1785, 0.3132, 0.4173], ["O", 0.9388, 0.7581, 0.4768], ["O", 0.6646, 0.5578, 0.0169], ["Ho", 0.3175, 0.7659, 0.7968], ["Ho", 0.4485, 0.1261, 0.3033], ["Ho", 0.8103, 0.741, 0.6249], ["O", 0.4793, 0.4988, 0.1951], ["O", 0.6825, 0.808, 0.3227], ["Ta", 0.5679, 0.41, 0.3043], ["O", 0.3062, 0.0065, 0.0232], ["Ho", 0.0076, 0.7537, 0.837], ["Ho", 0.9765, 0.9566, 0.5291], ["O", 0.4014, 0.4329, 0.5824], ["Ho", 0.1422, 0.4729, 0.3062], ["O", 0.5702, 0.9163, 0.8678], ["Ho", 0.2701, 0.2254, 0.0261], ["Ho", 0.4076, 0.3801, 0.7717], ["O", 0.5458, 0.0418, 0.1493], ["Ho", 0.1582, 0.1159, 0.3223], ["Ho", 0.6962, 0.1353, 0.5599], ["O", 0.1872, 0.8242, 0.1263], ["Ho", 0.8759, 0.5868, 0.3639], ["Ho", 0.4844, 0.8875, 0.0444], ["Ho", 0.7196, 0.2827, 0.8151], ["O", 0.9677, 0.1145, 0.4033], ["O", 0.8113, 0.3105, 0.6395], ["O", 0.5505, 0.0285, 0.4633], ["O", 0.4443, 0.3154, 0.3869], ["Ho", 0.7639, 0.9287, 0.864], ["O", 0.5556, 0.2385, 0.6636], ["O", 0.1877, 0.5542, 0.1296], ["Ho", 0.3647, 0.5875, 0.0616], ["O", 0.2573, 0.6154, 0.4177], ["O", 0.0646, 0.6597, 0.3152], ["O", 0.1915, 0.6419, 0.8989], ["O", 0.1579, 0.8873, 0.8632], ["Ho", 0.6064, 0.6384, 0.8501], ["O", 0.8677, 0.3431, 0.9154], ["O", 0.6085, 0.4473, 0.7779], ["O", 0.6144, 0.7466, 0.5821], ["O", 0.0441, 0.5166, 0.4855], ["O", 0.4387, 0.8103, 0.442], ["O", 0.1422, 0.8487, 0.4388], ["O", 0.2581, 0.2724, 0.6681], ["Ta", 0.315, 0.2974, 0.5115], ["O", 0.3679, 0.1973, 0.8582], ["O", 0.0703, 0.0657, 0.1441], ["O", 0.307, 0.4266, 0.9458], ["O", 0.7828, 0.7259, 0.8187], ["O", 0.3316, 0.1344, 0.4786]]}, "structure_after_r2scan": {"lattice_angstrom": [[10.835, -0.115, 0.098], [-0.115, 10.932, 0.041], [0.098, 0.041, 11.552]], "sites_fractional": [["O", 0.4407, 0.7384, 0.1773], ["Ho", 0.8166, 0.4701, 0.0723], ["O", 0.9779, 0.5679, 0.9847], ["O", 0.1026, 0.3385, 0.0371], ["Ho", 0.8534, 0.2457, 0.3161], ["O", 0.9176, 0.8908, 0.7193], ["O", 0.675, 0.8274, 0.0671], ["Ta", 0.1427, 0.9563, 0.0199], ["O", 0.433, 0.7123, 0.9459], ["O", 0.137, 0.0248, 0.6043], ["O", 0.4414, 0.6239, 0.7309], ["O", 0.5706, 0.5311, 0.4367], ["O", 0.5884, 0.2655, 0.2111], ["O", 0.8511, 0.6867, 0.1882], ["Ho", 0.9597, 0.4525, 0.6426], ["Ho", 0.2076, 0.0864, 0.7612], ["O", 0.7229, 0.492, 0.2559], ["O", 0.7016, 0.2989, 0.4314], ["Ho", 0.9562, 0.2026, 0.0092], ["Ta", 0.6713, 0.1509, 0.1077], ["O", 0.6034, 0.1916, 0.9595], ["O", 0.7132, 0.0837, 0.7549], ["Ho", 0.8226, 0.9026, 0.1591], ["Ho", 0.0433, 0.6903, 0.1243], ["Ho", 0.634, 0.6703, 0.1864], ["O", 0.7612, 0.9427, 0.5303], ["O", 0.0875, 0.4219, 0.7921], ["O", 0.3644, 0.9668, 0.712], ["O", 0.9749, 0.8543, 0.0146], ["O", 0.9591, 0.4247, 0.2757], ["O", 0.2984, 0.2167, 0.2071], ["O", 0.2474, 0.7402, 0.6148], ["Ho", 0.6442, 0.4215, 0.5825], ["Ho", 0.4245, 0.635, 0.5432], ["O", 0.1118, 0.1165, 0.9254], ["Ta", 0.6138, 0.8705, 0.4535], ["Ho", 0.3044, 0.9431, 0.529], ["O", 0.8015, 0.5482, 0.5641], ["O", 0.8145, 0.2755, 0.1309], ["Ho", 0.284, 0.7849, 0.2923], ["Ta", 0.1108, 0.6873, 0.5107], ["O", 0.8026, 0.0544, 0.0135], ["O", 0.3045, 0.9786, 0.3063], ["O", 0.0172, 0.6513, 0.6674], ["O", 0.7654, 0.0744, 0.2397], ["Ho", 0.5068, 0.0794, 0.7989], ["Ta", 0.1285, 0.4808, 0.9336], ["O", 0.1782, 0.3181, 0.4152], ["O", 0.9388, 0.7557, 0.4814], ["O", 0.6409, 0.5541, 0.0263], ["Ho", 0.3226, 0.7681, 0.7962], ["Ho", 0.451, 0.1253, 0.3035], ["Ho", 0.808, 0.7401, 0.6283], ["O", 0.471, 0.497, 0.2179], ["O", 0.6903, 0.8139, 0.3194], ["Ta", 0.5718, 0.4111, 0.3151], ["O", 0.3125, 0.0119, 0.0123], ["Ho", 0.0043, 0.7509, 0.8349], ["Ho", 0.9779, 0.9576, 0.5259], ["O", 0.4004, 0.4346, 0.5817], ["Ho", 0.1494, 0.4789, 0.3062], ["O", 0.5642, 0.9068, 0.8694], ["Ho", 0.2728, 0.226, 0.0225], ["Ho", 0.3994, 0.3803, 0.7649], ["O", 0.5423, 0.0382, 0.1513], ["Ho", 0.1613, 0.1169, 0.3105], ["Ho", 0.6969, 0.1382, 0.5694], ["O", 0.1913, 0.8294, 0.1247], ["Ho", 0.8791, 0.5889, 0.3637], ["Ho", 0.4778, 0.8831, 0.045], ["Ho", 0.7154, 0.284, 0.8174], ["O", 0.973, 0.1136, 0.4007], ["O", 0.8089, 0.3076, 0.6465], ["O", 0.5518, 0.0341, 0.4607], ["O", 0.454, 0.3067, 0.4006], ["Ho", 0.7624, 0.9271, 0.8645], ["O", 0.5491, 0.2351, 0.6659], ["O", 0.1946, 0.5552, 0.1279], ["Ho", 0.3803, 0.5722, 0.0678], ["O", 0.2601, 0.6168, 0.4227], ["O", 0.0704, 0.6664, 0.31], ["O", 0.1814, 0.6458, 0.8855], ["O", 0.159, 0.8907, 0.8606], ["Ho", 0.6, 0.6345, 0.857], ["O", 0.8587, 0.3474, 0.9202], ["O", 0.6046, 0.4454, 0.7789], ["O", 0.6131, 0.7499, 0.5739], ["O", 0.043, 0.5183, 0.4831], ["O", 0.4397, 0.8115, 0.4346], ["O", 0.1467, 0.8514, 0.4417], ["O", 0.25, 0.2639, 0.6624], ["Ta", 0.31, 0.2946, 0.5117], ["O", 0.3616, 0.2014, 0.852], ["O", 0.0683, 0.0653, 0.1398], ["O", 0.3101, 0.4304, 0.9399], ["O", 0.7804, 0.7201, 0.8193], ["O", 0.3172, 0.1306, 0.4644]]}, "notes_on_the_results": {"known_limit": "Against 12 measured cases on GaN and SiC, ten of this method's conduction edges were within about 0.8 eV, as often high as low. MgO's was about 3 eV too low, and that of an oxide of Al and Ti 1.5 eV too high. So a change in the barrier for electrons between insulators was no better than predicting none. Where our DFT code holds a lanthanide's 4f shell in the core, it uses pslibrary's PAW files with an added f projector. That projector was set by agreement with VASP, so a repeat in VASP isn't wholly independent. "}, "run_times": ["r²SCAN and HSE06 on the channel's crystal in our DFT code (4 atoms): 11 s on 16 vCPUs (Intel Xeon).", "melt, quench and vibrations of the glass with PET-MAD, 6 runs (97 atoms): 1,754 to 2,064 s each on 4 vCPUs (AMD EPYC).", "r²SCAN relaxation of the glass in our DFT code, 6 runs (97 atoms): 87 to 272 s each on 16 vCPUs (AMD EPYC).", "levels of the glass in our DFT code, once with HSE06 and twice with dielectric-dependent PBE0, 6 runs (97 atoms): 202 to 281 s each on 16 vCPUs (AMD EPYC).", "melt and quench of the insulator on the channel with PET-MAD, 10 runs (285 atoms): 1,147 to 1,678 s each on 16 vCPUs (AMD EPYC).", "r²SCAN relaxation of the stack in our DFT code, 10 runs (375 atoms): 529 to 1,719 s each on 16 vCPUs (AMD EPYC, Intel Xeon)."]}